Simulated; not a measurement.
{"fragment": "W", "formula": "W", "covered_by": "Si*, 18 in the cell, or 14.5 a nm²", "face": "tetragonal WSi₂(112)", "about": "Part of a network of reactions for the thermal atomic layer deposition of WSi2 on itself. The slab was cut from the crystal at rev-vdW-DF2's lattice (a = 3.226, c = 7.858 Å), and is 8.4 Å thick, with its lowest 57% of atoms held and Si outermost. In rev-vdW-DF2 it had the lowest surface energy of 19 endings of 9 low-index faces that aren't polar, each in its smallest cell, at chemical potentials midway between those of the film's equilibria with its two neighbouring solids. In rev-vdW-DF2's tests of this slab with Cl, CO and an adatom, a finer k-mesh than the energies' moved an energy of adsorption by up to 0.005 eV (0.3%), a wider cell (where the site was the same) by 0.04 eV (2.4%), and more held layers by 0.09 eV (5.5%), where the percentages are of those energies' mean size. Its outer atoms shift off their symmetric places, in patterns that lie within 0.02 eV a cell of one another. The film is taken to be this form of the crystal, though it may grow in another, or be amorphous.", "method": "Plane-wave PAW DFT in our DFT code. rev-vdW-DF2 made the structures and vibrations, from starts that learned potentials proposed, and r²SCAN+rVV10, optB88-vdW and RPBE are single points on those structures. optB88-vdW is close kin to rev-vdW-DF2, so their agreement shows little. RPBE has no dispersion, so it binds large fragments too weakly, to the slab and to each other. A star marks what is adsorbed. Energies are electronic, with no zero-point energy unless they say so. PET-MAD ran with D3 dispersion. The slab is W24Si60, with its lowest 48 atoms held, in a cell of 1.24 nm² by 25 Å, with a dipole correction. Its k-mesh is 2×2 shifted for structures and 3×3 for energies, which are extrapolated from a Gaussian smearing of 0.2 eV. Each energy had a search for lower electronic states. rev-vdW-DF2's also tested for a magnet, and the other methods have spin only where it found one. In a bond or a structure the slab's atoms are marked (s) and the layer's (l), and z is from the slab's highest atom under the layer alone. Atoms count as bonded within 1.22 times the sum of their covalent radii plus 0.1 Å, and hollows of different stacking aren't told apart. Wavenumbers are with the slab held still, so by the reduced mass the stretch of a bond to one of its atoms is too low, by up to about half where that atom is much the lighter. The layer is held still too, so the stretch of a heavy atom's bond to one of its light atoms can be several times too low. The layer serves as the surface. Its atoms stay near their places in the lowest arrangement found in which all touch the slab, and none of the slab's moves by over about 1.8 Å. Each energy is taken against that layer alone. Whatever the equation names is added to the whole layer. Whether such a layer would form, or last at a process's temperature, isn't tested here.", "the_layer_alone_in_rev-vdW-DF2": {"copies_by_their_bonds": {"Si to 1 Si": 7, "Si to 2 Si and 1 W": 6, "Si to 2 Si": 2, "Si to 1 Si and 1 W": 1, "Si to 3 Si and 1 W": 1, "Si to 3 Si": 1}, "contacts_of_bonding_length_between_copies": {"Si–Si": 27}, "it_rebuilds_the_face": "It moves atoms of the slab by up to about 1.4 Å."}, "known_errors": ["Against 9 binding energies of H, O and small molecules on Ru, Rh and Ir, derived from measurements, the mean absolute error was 0.33 eV (29% of the mean size) in rev-vdW-DF2, 0.49 (43%) in r²SCAN+rVV10, 0.33 (29%) in optB88-vdW and 0.29 (25%) in RPBE. In rev-vdW-DF2, all of them were too strong. RPBE's error is mostly that of NH₃ and two alkanes, which it binds too weakly or not at all. In rev-vdW-DF2, 7 differences between them of over 0.2 eV (0.61 on average) were 25% off, and 100% had the right sign. So rev-vdW-DF2 missed our pass mark (0.2 eV and 25%, with differences under 50% off and 85% right in sign). Trends between faces are barely tested. No measured case had a halogen, a precursor or a large ligand, or was on Mo or a compound.", "That check is of clean faces. Among spectators only two values were checked, water's binding among O on Ru and CO's barrier to burning among O on Rh (with 0.44 of a layer, against the measured 0.5), and the mean absolute error was 0.18 eV (20% of the mean size) in rev-vdW-DF2, 0.33 (37%) in r²SCAN+rVV10, 0.18 (21%) in optB88-vdW and 0.27 (30%) in RPBE. These are too few for a pass.", "A lower arrangement may exist. A fragment that is no step's reactant has seldom had such a start.", "Of 161 random states and tops on covered faces, a search twice as long from another seed found one lower by over 0.1 eV for 29 (18%), by 1.12 eV at most, and only a higher one for 25. It found one for 1 of the 2 that had none.", "In 14 random cases with no spin in the narrower cells, VASP's r²SCAN+rVV10 gave the saddles' heights over their two ends within 0.008 eV of this program's on average (1.0% of their mean size), and 0.04 eV at worst."], "search": "The learned potential PET-MAD relaxed 32 starts. Another learned potential relaxed the lowest again, with more starts. DFT relaxed 5 of the proposed structures.", "reaction": "W(solid) → W*", "its_energy_eV": {"covered": {"rev-vdW-DF2": 0.68, "r²SCAN+rVV10": 0.66, "optB88-vdW": 0.88, "RPBE": 0.56, "range": "0.32 eV, 46% of their mean size (0.22 eV without RPBE)", "signs": "agree"}, "clean": {"rev-vdW-DF2": 1.45, "r²SCAN+rVV10": 1.53, "optB88-vdW": 1.44, "RPBE": 1.31}}, "rise_from_the_clean_face_eV": {"rev-vdW-DF2": -0.78, "r²SCAN+rVV10": -0.86, "optB88-vdW": -0.56, "RPBE": -0.75, "range": "0.30 eV, 41% of their mean size (0.30 eV without RPBE)", "signs": "agree"}, "in_rev-vdW-DF2": {"bonded": "W to 9 Si", "bonded_on_the_clean_face": "W to 5 Si and 2 W", "bonds_to_the_slab_Å": {"W1–Si(s)": [2.48, 2.6, 2.64], "W1–Si(l)": [2.56, 2.57, 2.58, 2.71, 2.71, 2.75]}, "bader_charge_e": 0.15, "work_function_eV": {"the_layer_alone": 4.77, "with_it": 4.76}, "wavenumbers_cm-1": "120 134 152", "structure_Å": "W1 0.00 0.00 1.38; Si(s) -0.88 -0.89 -0.76; Si(s) -1.36 1.61 -0.21; Si(s) 1.62 -1.28 -0.21; Si(l) -0.52 -2.50 1.17; Si(l) -1.75 1.61 2.31; Si(l) -2.64 -0.57 1.24; Si(l) 1.68 -1.73 2.29; Si(l) 2.57 0.84 0.93; Si(l) 0.77 2.55 0.92"}, "notes_on_the_results": {"doubts": ["In rev-vdW-DF2 1 of 5 starts of W* didn't stay as they were. The lowest of those moved an atom of the surface by 1.7 Å, 0.86 eV above the given state."]}, "run_times": ["a search for a fragment's layers with the learned potential PET-MAD (113 atoms): 3,032 s on 16 vCPUs (AMD EPYC).", "anneals by molecular dynamics, and relaxations with a learned potential, and not DFT (102 atoms): 103 s on one shared H100.", "relaxations with a learned potential, and not DFT, 2 runs (102 to 103 atoms): 2 to 11 s each on one shared H100.", "rev-vdW-DF2 relaxation of a slab in our DFT code, 10 runs (102 to 103 atoms): 54 to 264 s each on 16 vCPUs (AMD EPYC, Intel Xeon).", "rev-vdW-DF2 single point on a slab in our DFT code, with a search for lower electronic states, 4 runs (102 to 103 atoms): 84 to 695 s each on 16 vCPUs (AMD EPYC, Intel Xeon).", "a search for a fragment's poses with the learned potential PET-MAD (103 atoms): 194 s on 16 vCPUs (Intel Xeon).", "r²SCAN+rVV10 single point on a slab in our DFT code, with a search for lower electronic states, 2 runs (102 to 103 atoms): 140 to 251 s each on 16 vCPUs (AMD EPYC, Intel Xeon).", "optB88-vdW single point on a slab in our DFT code, with a search for lower electronic states, 2 runs (102 to 103 atoms): 40 to 58 s each on 16 vCPUs (AMD EPYC, Intel Xeon).", "RPBE single point on a slab in our DFT code, with a search for lower electronic states, 2 runs (102 to 103 atoms): 34 to 92 s each on 16 vCPUs (AMD EPYC, Intel Xeon).", "rev-vdW-DF2 force constants of an adsorbate by finite differences in our DFT code (103 atoms): 68 s on 16 vCPUs (AMD EPYC)."]}